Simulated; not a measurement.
{"formula": "V6PtIn", "space_group": "Pm-3", "property": "electric field gradients and quadrupole couplings", "method": {"name": "r²SCAN", "program": "dft", "known_error": "In our tests on 74 crystals, none a known magnet or with a U, 83 quadrupole couplings lay typically 10% from the measured ones, but small ones can be far off, and in four salts with nearly degenerate d orbitals Fe's Mössbauer splittings were mostly 1.6 to 3 times too large."}, "notes": ["The gradients are for atoms at rest. Vzz is the tensor's principal value of largest size. A coupling is the size of eQVzz/h, for the isotope's tabulated quadrupole moment Q (Stone, IAEA, INDC(NDS)-0833, 2021).", "Spin–orbit coupling is left out, which can move the gradients at and beside Pt and In. In our tests it moved some heavy elements' by next to nothing, and Bi's in Bi₂Se₃ by over half.", "The gradients are those of the magnetic state, whose order, uneven filling of the orbitals or slight distortion can give a site a gradient or an asymmetry that the structure's symmetry forbids. Where it makes a site's atoms differ, the largest is given. An NQR line leaves out the hyperfine field of that order, which would split it.", "The remaining notes are on the crystal's structure and ground state.", "r²SCAN can give a metal moments that are too large, or that the real one lacks, and can choose the wrong order."], "caution": "Some of these results are doubtful; see the notes after them.", "structure": {"cell": {"a": 4.887}, "sites": [["V", "6f", 0.2407, 0, 0.5], ["Pt", "1a", 0, 0, 0], ["In", "1b", 0.5, 0.5, 0.5]], "relaxed_in": "r²SCAN", "starting_structure": "a guess, made by putting other elements into a known structure and scaling its cell"}, "values": {"sites": {"V": {"Vzz_1e21_V_per_m2": 1.68, "asymmetry": 0.77, "Vzz_axis": "along ⟨100⟩", "isotope": "51V", "quadrupole_coupling_size_MHz": 2.11, "highest_NQR_line_MHz": 0.424}, "Pt": {"Vzz_1e21_V_per_m2": null}, "In": {"Vzz_1e21_V_per_m2": 0.59, "asymmetry": 0.0, "isotope": "115In", "quadrupole_coupling_size_MHz": 11.1, "highest_NQR_line_MHz": 1.84}}}, "ground_state": {"method": "r²SCAN", "program": "dft", "energy_above_hull_meV_per_atom": 100, "magnetic_order": "antiferromagnetic"}, "notes_on_the_results": {"notes": ["In 10²¹ V/m², Vzz comes out as +0.82 (asymmetry 0.00) at Pt. That isn't given as a value, since this run lacks the harder PAW data that we use for that element.", "By Löwdin's projections, V's d orbitals hold 3.98 electrons, and dxy + dx²−y² − (dxz + dyz)/2 − dz² is +0.13, with z along the axis of Vzz. These counts move charge from anions to cations, so they compare only between sites with like neighbours, and to about 0.03 electron. A positive imbalance makes Vzz more positive, but uneven p orbitals, which aren't counted, often outweigh it.", "At In, a coarser mesh of k-points may change the gradient by up to a quarter, or by 0.04 × 10²¹ V/m² where it is small.", "The remaining notes are on the crystal's structure and ground state.", "In its magnetic order, a distortion strains the crystal by up to 0.6% and shifts atoms by up to 0.01 Å, which is averaged out in the structure that is given."]}, "run_times": {"this_property": ["r²SCAN single point with electric field gradients, 2 runs (8 atoms, spin-polarised): 88 s (1,458 k-points) and 3.2 min (3,456 k-points) on 16 vCPUs (AMD EPYC).", "r²SCAN single point (8 atoms, 686 k-points, spin-polarised): 46 s on 16 vCPUs (AMD EPYC).", "Together these used 87 vCPU-minutes."]}}